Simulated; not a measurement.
{"formula": "K3VS4", "space_group": "Pnma", "property": "dielectric response", "method": {"name": "r²SCAN perturbation theory for the field, and r²SCAN+rVV10 finite displacements for the vibrations, at 0 K", "program": "dft", "known_error": "In our tests against measurements, in r²SCAN, electronic permittivities under 5, in transition metals' compounds, were typically 10% off (4 crystals), and static ones under 20 were 4% off (85, mostly measured at room temperature)."}, "notes": ["The indices and the reflectance, at normal incidence, hold well below the gap and above the vibrations, and the polarisability is by Clausius and Mossotti's relation. A single permittivity is a mean over directions, and the single index and the reflectance follow from the mean electronic permittivity. The principal indices are listed lowest first, and the birefringence is their spread.", "Tensors have x along a and y in the plane of a and b, and a Born tensor is that of the atom at its site's listed position, with a row for each direction of the field. An element's sites are numbered in the structure's order.", "The listed frequencies are harmonic, at Γ and transverse, with each degenerate set given once. Stability away from Γ wasn't calculated.", "The remaining notes are on the crystal's structure and ground state.", "The gap in r²SCAN+rVV10 is typically 20 to 30% too narrow, by our tests."], "values": {"static_permittivity": 7.97, "electronic_permittivity": 3.99, "ionic_permittivity": 3.98, "refractive_index": 2.0, "principal_refractive_indices": [1.975, 1.988, 2.029], "birefringence": 0.054, "reflectance_below_the_gap": 0.111, "electronic_polarisability_Å3_per_formula_unit": 25.7, "static_permittivity_tensor": [[6.85, 0, 0], [0, 10.0, 0], [0, 0, 7.03]], "electronic_permittivity_tensor": [[3.95, 0, 0], [0, 4.12, 0], [0, 0, 3.9]], "born_charges_e": [{"site": "K1", "mean": 1.37, "tensor": [[1.47, 0, 0.02], [0, 1.11, 0], [-0.08, 0, 1.52]]}, {"site": "K2", "mean": 1.12, "tensor": [[1.08, -0.29, -0.07], [-0.04, 1.24, -0.06], [-0.18, -0.09, 1.03]]}, {"site": "V", "mean": 2.39, "tensor": [[2.25, 0, 0.13], [0, 2.63, 0], [-0.19, 0, 2.3]]}, {"site": "S1", "mean": -1.47, "tensor": [[-2.59, 0, -0.79], [0, -0.76, 0], [-0.51, 0, -1.07]]}, {"site": "S2", "mean": -1.5, "tensor": [[-0.77, 0, 0.09], [0, -0.74, 0], [0.14, 0, -2.98]]}, {"site": "S3", "mean": -1.51, "tensor": [[-1.27, -0.73, -0.31], [-1.03, -2.36, -0.58], [-0.33, -0.7, -0.92]]}], "infrared_active_frequencies_cm-1": [55, 58, 77, 80, 85, 87, 94, 95, 101, 112, 112, 115, 129, 137, 140, 143, 145, 154, 156, 159, 184, 188, 189, 206, 210, 216, 217, 218, 424, 424, 482, 486, 487, 495, 501], "permittivity_that_each_adds": [0.04, 1.23, 0.03, 0.0, 0.04, 0.01, 0.01, 0.11, 0.2, 0.18, 0.06, 0.11, 0.55, 0.0, 0.25, 0.04, 0.01, 0.23, 0.34, 0.06, 0.03, 0.0, 0.0, 0.0, 0.0, 0.01, 0.0, 0.0, 0.0, 0.0, 0.09, 0.1, 0.17, 0.04, 0.03], "other_optical_frequencies_cm-1": [39, 39, 57, 58, 61, 70, 71, 73, 74, 78, 79, 82, 86, 90, 92, 95, 97, 99, 102, 110, 111, 114, 115, 116, 121, 129, 129, 130, 131, 135, 136, 138, 141, 141, 146, 153, 167, 188, 190, 190, 198, 201, 209, 211, 212, 214, 216, 217, 222, 424, 425, 483, 489, 490, 491, 505, 509, 510], "highest_polar_longitudinal_frequency_cm-1": 517}, "structure": {"cell": {"a": 9.075, "b": 10.456, "c": 9.077}, "sites": [["K", "4c", 0.1398, 0.25, 0.0886], ["K", "8d", 0.0507, 0.5437, 0.2924], ["V", "4c", 0.2163, 0.25, 0.5165], ["S", "4c", -0.0024, 0.25, 0.4232], ["S", "4c", 0.199, 0.25, 0.752], ["S", "8d", 0.1692, 0.5805, 0.9494]], "relaxed_in": "r²SCAN+rVV10", "starting_structure": "a measured one from the Crystallography Open Database"}, "ground_state": {"method": "r²SCAN+rVV10", "program": "dft", "energy_above_hull_meV_per_atom": 0, "magnetic_order": "none"}, "notes_on_the_results": {"notes": ["Of the 3.98 that the ions add to the mean permittivity, 1.23 comes from the vibration at 58 cm⁻¹ (kinetic energy 62% K and 35% S), 0.55 from that at 129 cm⁻¹ (62% K and 31% S) and 0.34 from that at 156 cm⁻¹ (62% K and 28% S). The polar vibrations' mean frequency, weighted by what each adds and taken over inverse squares, is 88 cm⁻¹.", "The lowest optical vibration's kinetic energy is 63% K and 30% S, and the highest one's 50% V and 50% S.", "The structure's symmetry forbids piezoelectricity."]}, "run_times": {"this_property": ["r²SCAN+rVV10 finite-difference Γ-point phonons with their ground state (32 atoms, 3×3×3 k-mesh): 4.5 min on 16 vCPUs (Intel Xeon).", "r²SCAN DFPT permittivity and Born charges with their ground state (32 atoms, 3×3×3 k-mesh, further k-points of its own for the field's response): 33 s on 16 vCPUs (Intel Xeon).", "Together these used 81 vCPU-minutes."]}}